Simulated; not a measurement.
{"material": "amorphous SiO₂/largely crystalline HfO₂ with an oxide layer of 75% Y and 25% Eu", "family": "dipole layers between amorphous silica and largely crystalline hafnia", "design": {"dopant": "Y", "codopant": "Eu", "share": 25}, "added_cations_1e14_per_cm2": {"Eu": 1.81, "Y": 5.44}, "method": "Learned potentials made this structure. NEP89 quenched the two films, and PET-MAD relaxed them, and then, with every mass set to 25 u, melted the middle of the stack at 5000 K, held it at 3200 K for 4.5 ps, cooled it to 1400 K in 9 ps and then to 100 K, and relaxed it. r²SCAN in VASP at 420 eV (PAW, Γ point, dipole correction) then relaxed it for up to 12 steps, towards 0.12 eV/Å. Atoms tagged 0 stayed where the potentials put them, and those tagged 2 moved as one body. A threshold shift is the vacuum step of a blank, which is the same stack with a layer of HfO₂, less this stack's. The learned potential is poor for open 4f shells, so it melted Y in place of Eu, and only the DFT relaxation tells the two apart. There Eu is trivalent, with its 4f electrons held in the core, so their levels are left out of the gap. Our DFT code has no PAW file of Eu, Gd or Yb with 4f in the core, so VASP calculated these cells. The undoped ones are our DFT code's.", "check_against_measurements": "This method missed its check: for six elements, differences between mean shifts were 0.32 V off, where 0.25 was allowed and predicting no change gives 0.44. That supports a large change's direction, and not its size. The other quantities are unchecked. No measured shift was compared for Eu. Measured with Y alone, in other stacks: −0.14 V for 0.1 nm of its oxide, and −0.22 V for 0.7 nm (Zheng et al., IEEE Transactions on Electron Devices, 2022).", "limits": "There is no silicon channel, gate metal or fixed charge, and the layer was put at the interface by hand. The potentials have no explicit long-range electrostatics. PET-MAD's energies favour large dipoles more than r²SCAN's do, so it probably exaggerates differences between layers. The slab's free faces can set its gap. The melt's height is fixed by an assumed volume for each oxide, which the added thickness mostly repeats.", "note": "This is one small glass. Its step scatters from glass to glass by 0.6 to 1.2 V, depending on the layer, so only the mean of many is a prediction. A state's shares are of its weight inside VASP's PAW spheres, and another division would give other shares.", "zero_of_the_shifts": "The blank only adds HfO₂ to HfO₂, which should shift nothing, yet its vacuum step lies 0.26 ± 0.05 V from that of the stack with no layer, for an unknown cause. So the zero of these shifts is unsure by about that much, and those from the blank were mostly more negative than the measured ones.", "threshold_shift_of_all_cells_V": {"mean": -0.601, "standard_error": 0.073, "cells": 128, "mean_from_the_stack_with_no_layer": -0.336}, "r2SCAN": {"vacuum_step_hafnia_less_silica_eV": -2.314, "slab_gap_eV": 3.578, "highest_filled_state_shares": {"O": 0.93, "Si": 0.0, "Hf": 0.02, "Y": 0.05, "Eu": 0.0}, "lowest_empty_state_shares": {"O": 0.15, "Si": 0.0, "Hf": 0.85, "Y": 0.0, "Eu": 0.0}, "threshold_shift_V": 1.019, "largest_force_left_eV_per_angstrom": 0.633, "dopants": {"Eu": {"effective_coordination_number": 5.96, "oxygen_bond_angstrom": 2.35, "share_of_its_oxygens_on_Si": 0.55, "share_of_its_oxygens_on_Hf": 0.55}, "Y": {"effective_coordination_number": 5.16, "oxygen_bond_angstrom": 2.234, "share_of_its_oxygens_on_Si": 0.45, "share_of_its_oxygens_on_Hf": 0.72}}, "Si_O_Si_bridges": 40, "oxygens_on_one_Si": 17, "O_O_bonds": 0}, "structure_from_the_learned_potentials": {"cell_angstrom": [10.5, 10.5, 29.0], "elements": "O O Si O O O O Si O O O Si O O O Si O Si Si O O O O O O O Si O Si Si O O O Si O O Si O Si O Si O O O O Si O O Si O Si O O O O Si O O Si O O Si Si O O Si Si O Si Si O O O O Hf O O O O O O O O O Hf Hf O Hf Hf O O Hf O Hf O O O Hf O Hf Hf O O O O O O Hf Hf O O O Hf Hf O O Hf O Hf O O Hf O O O Hf O O O O Hf Hf O Hf O O O Hf O O O O Hf Hf O Y O O O O O O O Y O O Eu Y Y O Y Eu Y O", "tags": "10001001100001100100101100100110101011111001100111110011100001001111001122121112221222121112211211212121222122111212121122221221111222112111212111111111111111111111", "positions_angstrom": [[6.507, 9.054, 9.951], [10.329, 9.98, 5.505], [3.38, 1.358, 6.208], [6.757, 5.049, 8.402], [0.679, 9.494, 10.072], [6.169, 8.656, 5.705], [4.841, 9.188, 7.887], [4.225, 7.086, 10.986], [6.013, 4.713, 16.365], [3.032, 5.545, 5.28], [8.821, 7.913, 5.581], [7.364, 7.682, 6.248], [7.902, 3.769, 6.433], [8.66, 7.489, 10.214], [3.294, 2.378, 10.619], [0.332, 0.782, 6.323], [10.494, 8.426, 7.613], [4.131, 2.07, 9.261], [10.331, 9.633, 8.702], [9.469, 2.91, 8.429], [8.914, 4.906, 10.078], [4.723, 3.605, 9.029], [4.761, 6.243, 9.682], [4.973, 0.69, 9.692], [10.488, 4.592, 6.725], [1.016, 7.548, 5.314], [10.02, 3.805, 9.695], [3.54, 8.05, 5.942], [9.413, 3.357, 6.868], [4.689, 5.687, 16.505], [1.362, 4.966, 14.872], [0.295, 0.471, 7.927], [0.06, 3.019, 11.007], [10.304, 8.426, 5.983], [4.105, 8.651, 10.474], [1.853, 0.997, 5.888], [0.765, 10.07, 11.611], [7.876, 6.08, 12.239], [2.959, 1.801, 12.126], [10.163, 2.644, 13.627], [9.677, 2.153, 12.148], [9.912, 2.078, 6.001], [6.963, 6.157, 5.944], [6.086, 4.541, 11.049], [0.873, 4.609, 9.199], [3.625, 4.202, 6.046], [1.872, 6.428, 7.445], [2.255, 3.024, 12.96], [7.844, 8.493, 9.269], [3.959, 6.096, 15.169], [5.6, 4.86, 9.526], [10.022, 0.584, 11.895], [3.558, 1.579, 7.815], [3.666, 2.724, 5.356], [2.118, 0.464, 11.811], [5.052, 9.556, 9.467], [4.29, 1.42, 13.016], [4.324, 0.111, 5.741], [2.386, 6.914, 5.962], [5.187, 4.408, 6.413], [7.48, 7.823, 7.848], [9.021, 6.174, 11.105], [4.714, 9.126, 6.286], [2.556, 3.998, 7.269], [6.914, 6.976, 14.777], [0.731, 5.824, 16.101], [6.386, 5.518, 12.382], [7.086, 0.848, 14.031], [6.7, 4.818, 6.79], [1.29, 4.928, 7.681], [10.423, 6.129, 11.83], [8.763, 9.793, 9.025], [6.232, 5.686, 23.656], [0.982, 8.44, 21.895], [9.443, 3.113, 18.118], [0.973, 5.713, 21.704], [2.923, 6.49, 11.652], [0.518, 2.881, 16.896], [7.522, 2.312, 19.146], [4.486, 8.442, 21.884], [4.484, 0.467, 21.699], [6.232, 0.436, 23.651], [7.74, 7.243, 17.581], [2.729, 5.688, 23.65], [9.734, 9.56, 22.193], [7.98, 1.723, 23.288], [9.875, 4.409, 19.896], [7.98, 6.972, 23.286], [1.007, 0.189, 19.569], [2.408, 1.56, 19.23], [2.703, 4.567, 20.054], [4.482, 1.725, 23.282], [4.48, 3.191, 21.893], [4.256, 0.601, 19.579], [4.77, 2.332, 18.705], [9.731, 8.125, 23.72], [4.405, 9.817, 18.035], [8.126, 0.525, 19.656], [6.229, 8.128, 23.707], [4.437, 5.923, 19.638], [4.481, 6.977, 23.277], [7.885, 9.958, 17.962], [6.229, 2.877, 23.717], [8.235, 2.248, 16.709], [0.977, 3.188, 21.892], [9.729, 5.683, 23.656], [7.988, 8.437, 21.895], [7.63, 0.389, 15.788], [9.727, 4.307, 22.186], [9.728, 2.875, 23.713], [6.122, 7.229, 19.544], [7.986, 4.646, 17.962], [7.842, 5.974, 19.489], [2.728, 4.308, 22.186], [9.782, 6.951, 19.283], [2.735, 8.127, 23.707], [1.23, 2.72, 14.939], [9.735, 0.435, 23.665], [7.712, 5.886, 16.086], [1.184, 5.291, 17.618], [2.729, 2.876, 23.713], [2.734, 9.56, 22.182], [7.987, 0.461, 21.708], [4.483, 5.712, 21.7], [4.078, 4.954, 17.829], [0.98, 1.724, 23.285], [2.736, 0.436, 23.649], [6.183, 4.724, 20.017], [6.215, 9.367, 16.01], [6.211, 10.072, 19.937], [6.342, 2.959, 17.615], [6.232, 4.309, 22.187], [7.978, 3.184, 21.893], [0.978, 6.974, 23.284], [9.969, 1.528, 19.203], [9.386, 9.743, 15.72], [7.979, 5.712, 21.704], [0.968, 5.882, 19.592], [2.707, 7.039, 19.269], [2.751, 9.734, 20.141], [0.977, 0.465, 21.704], [9.698, 9.671, 20.065], [6.238, 9.56, 22.182], [6.175, 8.762, 18.014], [5.373, 6.875, 12.245], [1.578, 5.15, 12.56], [4.935, 7.21, 17.178], [3.284, 9.156, 15.344], [8.161, 2.449, 11.787], [0.771, 8.93, 12.728], [0.992, 7.452, 16.187], [1.066, 9.615, 17.884], [3.097, 2.718, 15.951], [9.644, 8.577, 17.63], [1.72, 0.83, 14.799], [9.634, 5.666, 15.92], [3.993, 0.847, 15.251], [2.821, 8.368, 17.424], [6.365, 2.427, 12.816], [6.21, 4.471, 13.566], [0.895, 9.375, 14.759], [5.056, 7.924, 14.563], [2.618, 3.289, 17.972], [5.822, 1.545, 16.368]]}, "structure_after_r2SCAN": {"cell_angstrom": [10.5, 10.5, 29.0], "elements": "O O Si O O O O Si O O O Si O O O Si O Si Si O O O O O O O Si O Si Si O O O Si O O Si O Si O Si O O O O Si O O Si O Si O O O O Si O O Si O O Si Si O O Si Si O Si Si O O O O Hf O O O O O O O O O Hf Hf O Hf Hf O O Hf O Hf O O O Hf O Hf Hf O O O O O O Hf Hf O O O Hf Hf O O Hf O Hf O O Hf O O O Hf O O O O Hf Hf O Hf O O O Hf O O O O Hf Hf O Y O O O O O O O Y O O Eu Y Y O Y Eu Y O", "tags": "10001001100001100100101100100110101011111001100111110011100001001111001122121112221222121112211211212121222122111212121122221221111222112111212111111111111111111111", "positions_angstrom": [[6.502, 9.088, 9.935], [10.329, 9.98, 5.505], [3.38, 1.358, 6.208], [6.757, 5.049, 8.402], [0.764, 9.356, 9.958], [6.169, 8.656, 5.705], [4.841, 9.188, 7.887], [4.192, 7.14, 10.81], [5.069, 4.371, 15.941], [3.032, 5.545, 5.28], [8.821, 7.913, 5.581], [7.364, 7.682, 6.248], [7.902, 3.769, 6.433], [8.652, 7.48, 10.208], [3.117, 2.411, 10.495], [0.332, 0.782, 6.323], [10.494, 8.426, 7.613], [4.092, 2.098, 9.234], [10.331, 9.633, 8.702], [9.469, 2.91, 8.429], [8.895, 4.898, 10.098], [4.723, 3.605, 9.029], [4.591, 6.193, 9.543], [4.963, 0.751, 9.725], [10.488, 4.592, 6.725], [1.016, 7.548, 5.314], [9.989, 3.794, 9.682], [3.54, 8.05, 5.942], [9.413, 3.357, 6.868], [3.758, 5.347, 15.868], [0.664, 4.656, 14.584], [0.295, 0.471, 7.927], [-0.138, 2.834, 10.906], [10.304, 8.426, 5.983], [4.055, 8.707, 10.362], [1.853, 0.997, 5.888], [0.672, 9.939, 11.465], [7.918, 6.132, 12.264], [2.686, 1.802, 11.952], [9.519, 2.34, 13.356], [9.328, 1.893, 11.801], [9.912, 2.078, 6.001], [6.963, 6.157, 5.944], [6.017, 4.651, 11.091], [0.858, 4.588, 9.205], [3.625, 4.202, 6.046], [1.872, 6.428, 7.445], [1.827, 2.93, 12.767], [7.844, 8.501, 9.269], [3.205, 5.563, 14.377], [5.58, 4.882, 9.522], [9.84, 0.355, 11.637], [3.558, 1.579, 7.815], [3.666, 2.724, 5.356], [1.967, 0.398, 11.67], [5.064, 9.618, 9.437], [3.983, 1.466, 12.879], [4.324, 0.111, 5.741], [2.386, 6.914, 5.962], [5.187, 4.408, 6.413], [7.48, 7.823, 7.848], [9.042, 6.175, 11.102], [4.714, 9.126, 6.286], [2.556, 3.998, 7.269], [6.134, 6.609, 14.188], [-0.144, 5.49, 15.687], [6.392, 5.688, 12.47], [6.656, 0.67, 13.501], [6.7, 4.818, 6.79], [1.29, 4.928, 7.681], [10.464, 6.083, 11.796], [8.772, 9.799, 9.046], [5.311, 5.301, 23.037], [0.06, 8.055, 21.276], [8.679, 2.786, 17.586], [0.052, 5.327, 21.085], [2.967, 6.726, 11.758], [-0.218, 2.465, 16.432], [6.705, 1.956, 18.644], [3.564, 8.057, 21.264], [3.563, 0.082, 21.079], [5.311, 0.051, 23.032], [6.767, 6.837, 16.949], [1.808, 5.302, 23.03], [8.813, 9.175, 21.574], [7.059, 1.338, 22.669], [9.04, 3.994, 19.367], [7.059, 6.586, 22.666], [0.097, -0.161, 18.959], [1.541, 1.173, 18.705], [1.798, 4.209, 19.489], [3.56, 1.339, 22.663], [3.559, 2.805, 21.274], [3.382, 0.235, 18.99], [3.905, 2.013, 18.227], [8.81, 7.739, 23.101], [3.566, 9.555, 17.381], [7.233, 0.126, 19.053], [5.308, 7.742, 23.088], [3.442, 5.578, 19.062], [3.56, 6.592, 22.658], [6.99, 9.56, 17.359], [5.308, 2.492, 23.098], [7.498, 1.98, 16.181], [0.056, 2.802, 21.273], [8.808, 5.298, 23.037], [7.066, 8.052, 21.276], [6.908, 0.158, 15.276], [8.806, 3.921, 21.566], [8.807, 2.49, 23.094], [5.049, 6.884, 18.821], [7.154, 4.286, 17.372], [6.816, 5.685, 18.794], [1.807, 3.923, 21.566], [8.773, 6.567, 18.739], [1.814, 7.741, 23.087], [0.613, 2.456, 14.533], [8.814, 0.049, 23.045], [6.859, 5.259, 15.361], [0.129, 4.848, 17.187], [1.808, 2.491, 23.093], [1.813, 9.174, 21.562], [7.066, 0.076, 21.088], [3.562, 5.326, 21.081], [2.984, 4.832, 17.194], [0.059, 1.338, 22.665], [1.815, 0.05, 23.03], [5.234, 4.369, 19.315], [5.344, 9.154, 15.313], [5.317, 9.698, 19.351], [5.514, 2.666, 17.228], [5.31, 3.923, 21.568], [7.057, 2.798, 21.274], [0.057, 6.588, 22.665], [9.077, 1.139, 18.621], [8.539, 9.399, 15.224], [7.058, 5.326, 21.084], [-0.03, 5.551, 19.059], [1.724, 6.679, 18.776], [1.86, 9.331, 19.491], [0.056, 0.08, 21.084], [8.797, 9.296, 19.471], [5.317, 9.174, 21.563], [5.292, 8.409, 17.247], [5.419, 6.976, 11.916], [1.646, 5.185, 12.588], [4.023, 6.945, 16.304], [2.407, 8.772, 14.944], [7.845, 2.101, 11.281], [0.636, 8.741, 12.496], [0.167, 7.092, 15.843], [0.126, 9.3, 17.27], [2.454, 2.436, 15.587], [8.712, 8.127, 17.003], [1.051, 0.566, 14.432], [8.782, 5.41, 15.388], [3.339, 0.484, 14.93], [1.934, 8.093, 17.032], [6.101, 2.335, 12.375], [6.46, 4.31, 13.492], [0.148, 9.16, 14.465], [4.148, 7.65, 13.933], [1.767, 2.958, 17.529], [5.162, 1.201, 16.005]]}, "run_times": ["melt and quench of 2 cells with the learned potential PET-MAD, 64 runs (164 atoms): 2,312 to 5,777 s each on 4 vCPUs (AMD EPYC, Intel Xeon).", "r²SCAN relaxation in VASP, 128 runs (164 atoms): 1,114 to 4,416 s each on 16 vCPUs (AMD EPYC, Intel Xeon).", "HSE06 single point in VASP, 4 runs (164 atoms): 1,417 to 2,151 s each on 16 vCPUs (AMD EPYC)."]}